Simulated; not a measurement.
{"formula": "Nb2MnFe", "space_group": "Fm-3m", "property": "plasma frequency and Fermi velocity", "method": {"name": "r²SCAN", "program": "The DFT code and BoltzTraP2 26.3.1", "known_error": "In our tests on 28 metals, its plasma frequencies missed the measured ones by 13% in the median and were mostly too high, most of all in the magnets Fe and FeSn, at 1.7 and 2.6 times the measured."}, "notes": ["BoltzTraP2 interpolated the bands from 2783 irreducible k-points. The sums over the Fermi surface are at 300 K, without spin–orbit coupling. The plasma frequency is Drude's, unscreened. All electrons are taken to have one mean free path λ, which isn't calculated. Correlations that make electrons heavier are left out.", "These are the figures of the magnetic order that is given, and can change much with that order.", "The remaining notes are on the crystal's structure and ground state.", "r²SCAN puts the magnetic metals Cr, Fe and Co too low in energy beside many of their compounds, so one that has been made can seem unstable, most of all where that element is among its competing phases.", "r²SCAN can give a metal moments that are too large, or that the real one lacks, and can choose the wrong order."], "values": {"plasma_frequency_eV": 4.0, "rms_fermi_velocity_1e5_m_per_s": 3.74, "resistivity_times_mean_free_path_1e-16_ohm_m2": 13.0}, "structure": {"cell": {"a": 6.125}, "sites": [["Nb", "8c", 0.25, 0.25, 0.25], ["Mn", "4a", 0, 0, 0], ["Fe", "4b", 0.5, 0.5, 0.5]], "relaxed_in": "r²SCAN", "starting_structure": "a calculated one from the Alexandria database"}, "ground_state": {"method": "r²SCAN", "program": "dft", "energy_above_hull_meV_per_atom": 102, "magnetic_order": "antiferromagnetic"}, "notes_on_the_results": {"notes": ["On their own k-mesh, these sums have 0.63 states per eV and atom at the Fermi level."]}, "run_times": {"this_property": ["r²SCAN single point with band energies, 13 runs (8 atoms, 2,048 k-points, spin-polarised): from 20 s (bands at 75 k-points) to 40 s (bands at 320 k-points) on 16 vCPUs (AMD EPYC), summing to 6.3 min.", "BoltzTraP2, band interpolation and Boltzmann transport, 5 runs (8 atoms, 14 bands): from 8 s (75 irreducible k-points) to 68 s (2,783 irreducible k-points) on 4 vCPUs (AMD EPYC), summing to 1.9 min.", "Together these used 1.8 vCPU-hours."]}}